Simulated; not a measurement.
{"formula": "Sr2CrRuO6", "space_group": "C2/m", "property": "band gap", "method": {"name": "HSE06, without phonons or spin–orbit coupling", "program": "dft", "known_error": "In our tests on 44 magnetic insulators of 3d metals, HSE06 missed the measured gap, mostly an edge of absorption, by 0.7 eV on average, and was usually too wide."}, "notes": ["The least direct gap is taken within one spin.", "An atomic sphere holds only a third to three quarters of a 4d or 5d ion's spin.", "Coordinates of k are in the reciprocal axes of the conventional cell.", "The remaining notes are on the crystal's structure and ground state.", "r²SCAN+U can choose the wrong magnetic order, or give one to a crystal that really has none."], "caution": "Some of these results are doubtful; see the notes after them.", "structure": {"cell": {"a": 9.524, "b": 5.493, "c": 5.521, "beta": 125.42}, "sites": [["Sr", "4i", 0.2501, 0, 0.7492], ["Cr", "2a", 0, 0, 0], ["Ru", "2d", 0, 0.5, 0.5], ["O", "4i", 0.2508, 0, 0.2142], ["O", "8j", 0.0188, 0.2507, 0.2698]], "relaxed_in": "r²SCAN+U (U = 1 eV on Cr)", "starting_structure": "a calculated one from the Alexandria database"}, "values": {"band_gap_eV": 2.04, "gap_type": "indirect", "valence_top_at": "zone-boundary point k = (1, 0, 0)", "conduction_bottom_at": "zone-boundary point k = (1, 0, −0.5)", "least_direct_gap_eV": 2.1, "least_direct_gap_at": "zone-boundary point k = (0.5, 0.5, −0.5)", "sizes_of_the_largest_moments_within_atomic_spheres_μB": {"Cr": 2.33, "Ru": 1.57, "O": 0.11}}, "ground_state": {"method": "r²SCAN+U", "program": "dft", "energy_above_hull_meV_per_atom": 0, "band_gap_eV": 0.98, "magnetic_order": "ferrimagnetic"}, "notes_on_the_results": {"notes": ["Both edges belong to the spin of the positive moments.", "HSE06 can hold up moments and open a false gap in a compound of a 4d or 5d metal that is really a metal, as many ruthenates and molybdates are.", "The remaining notes are on the crystal's structure and ground state.", "The ground state leaves out spin–orbit coupling, which is strong on Ru, and can change or remove the moments, and with them the order and any gap."]}, "run_times": {"this_property": ["HSE06 single point with band energies (10 atoms, 4×4×4 k-mesh, bands at 3 k-points, spin-polarised): 21 s on 16 vCPUs (AMD EPYC)."]}}